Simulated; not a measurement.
{"fragment": "MoO2", "formula": "MoO2", "covered_by": "C*, 8 in the cell, or 7.1 a nm²", "face": "Mo(110)", "about": "Part of a network of reactions for the thermal atomic layer deposition of Mo on itself. The slab was cut from the crystal at rev-vdW-DF2's lattice (a = 3.149 Å), and is 6.7 Å thick, with its lowest 50% of atoms held. In rev-vdW-DF2's tests of this slab with Cl, CO and an adatom, a finer k-mesh than the energies' moved an energy of adsorption by up to 0.03 eV (1.5%), a wider cell (where the site was the same) by 0.02 eV (0.8%), and more held layers by 0.02 eV (0.9%), where the percentages are of those energies' mean size. ", "method": "Plane-wave PAW DFT in our DFT code. rev-vdW-DF2 made the structures and vibrations, from starts that learned potentials proposed, and r²SCAN+rVV10, optB88-vdW and RPBE are single points on those structures. optB88-vdW is close kin to rev-vdW-DF2, so their agreement shows little. RPBE has no dispersion, so it binds large fragments too weakly, to the slab and to each other. A star marks what is adsorbed. Energies are electronic, with no zero-point energy unless they say so. PET-MAD ran with D3 dispersion. The slab is Mo64, with its lowest 32 atoms held, in a cell of 1.12 nm² by 22.5 Å, with a dipole correction. Its k-mesh is 2×2 shifted for structures and 3×3 for energies, which are extrapolated from a Gaussian smearing of 0.2 eV. Each energy had a search for lower electronic states. rev-vdW-DF2's also tested for a magnet, and the other methods have spin only where it found one. In a bond or a structure the slab's atoms are marked (s) and the layer's (l), and z is from the slab's highest atom under the layer alone. Atoms count as bonded within 1.22 times the sum of their covalent radii plus 0.1 Å, and hollows of different stacking aren't told apart. Wavenumbers are with the slab held still, so by the reduced mass the stretch of a bond to one of its atoms is too low, by up to about half where that atom is much the lighter. The layer is held still too, so the stretch of a heavy atom's bond to one of its light atoms can be several times too low. The layer's copies are spectators, and whatever the equation names is added to them. Every structure has that same count, which stay whole on the slab but are arranged anew, and its energy is taken against the layer alone, as its own search arranged it, which needn't be the lowest way. What is added can squeeze the spectators into the rest of a small cell, which can cost more than on a wide face at this coverage. Only a metal atom that is added, bare or in a complex, may bond to spectators, and not if one of its ligands is their like. Any other bond to one counts as another species, and so as another step. Whether such a layer would form, or last at a process's temperature, isn't tested here.", "the_layer_alone_in_rev-vdW-DF2": {"copies_by_their_bonds": {"C to 4 Mo": 4, "C to 5 Mo": 3, "C to 3 Mo": 1}, "it_rebuilds_the_face": "It moves atoms of the slab by up to about 1.6 Å."}, "known_errors": ["Against 9 binding energies of H, O and small molecules on Ru, Rh and Ir, derived from measurements, the mean absolute error was 0.33 eV (29% of the mean size) in rev-vdW-DF2, 0.49 (43%) in r²SCAN+rVV10, 0.33 (29%) in optB88-vdW and 0.29 (25%) in RPBE. In rev-vdW-DF2, all of them were too strong. RPBE's error is mostly that of NH₃ and two alkanes, which it binds too weakly or not at all. In rev-vdW-DF2, 7 differences between them of over 0.2 eV (0.61 on average) were 25% off, and 100% had the right sign. So rev-vdW-DF2 missed our pass mark (0.2 eV and 25%, with differences under 50% off and 85% right in sign). Trends between faces are barely tested. No measured case had a halogen, a precursor or a large ligand, or was on Mo or a compound.", "In all 26 whole reactions that were checked against tabulated enthalpies (of metal halides, carbonyls and RuO₄), all four methods put the way from the gaseous precursor to the film too far uphill, by a mean 1.6 to 1.9 eV a molecule (47% to 57% of the mean size). Their spread doesn't show this error, and how it's shared among the steps is unknown.", "That check is of clean faces. Among spectators only two values were checked, water's binding among O on Ru and CO's barrier to burning among O on Rh (with 0.44 of a layer, against the measured 0.5), and the mean absolute error was 0.18 eV (20% of the mean size) in rev-vdW-DF2, 0.33 (37%) in r²SCAN+rVV10, 0.18 (21%) in optB88-vdW and 0.27 (30%) in RPBE. These are too few for a pass.", "A lower arrangement may exist. A fragment that is no step's reactant has seldom had such a start.", "Of 161 random states and tops on covered faces, a search twice as long from another seed found one lower by over 0.1 eV for 29 (18%), by 1.12 eV at most, and only a higher one for 25. It found one for 1 of the 2 that had none.", "In 14 random cases with no spin in the narrower cells, VASP's r²SCAN+rVV10 gave the saddles' heights over their two ends within 0.008 eV of this program's on average (1.0% of their mean size), and 0.04 eV at worst."], "search": "The learned potential PET-MAD relaxed 56 starts, and then 32 changes to the lowest. Some were set aside, as one of the slab's atoms left its site (3 starts); it broke up (2 starts); two spectators came within bonding distance (1 start). Another learned potential relaxed the lowest again. DFT relaxed 3 of the proposed structures. The given state is from one that was taken from the path of a step.", "reaction": "MoO2(g) → MoO2*", "its_energy_eV": {"covered": {"rev-vdW-DF2": -7.55, "r²SCAN+rVV10": -7.75, "optB88-vdW": -7.52, "RPBE": -6.29, "range": "1.46 eV, 20% of their mean size (0.23 eV without RPBE)", "signs": "agree"}}, "in_rev-vdW-DF2": {"bonded": "Mo to 5 Mo; O to 1 Mo (×2); Mo to a spectator's C", "bonds_to_the_slab_Å": {"Mo1–Mo(s)": [2.62, 2.85, 2.9, 2.91, 2.95], "O2–Mo(s)": [1.91], "O3–Mo(s)": [1.9]}, "own_bonds_Å": {"Mo1–O2": 1.91, "Mo1–O3": 1.92}, "bader_charge_e": -0.65, "bader_charges_e": {"Mo1": 1.33, "O2": -0.98, "O3": -1.0}, "work_function_eV": {"the_layer_alone": 5.01, "with_it": 5.13}, "wavenumbers_cm-1": "149 165 193 203 257 437 478 598 602", "to_the_nearest_spectators_Å": ["Mo1–C(l) 2.02", "O2–C(l) 3.46", "Mo1–C(l) 3.64"], "structure_Å": "Mo1 0.00 0.00 0.93; O2 1.45 -0.98 1.71; O3 -0.08 1.88 1.29; Mo(s) -0.19 -1.95 -1.13; Mo(s) -1.75 0.57 -1.31; Mo(s) 0.26 2.60 -0.44; Mo(s) 2.38 -1.47 0.12; Mo(s) 1.13 0.45 -1.39; C(l) -1.62 -0.94 0.17; C(l) 4.43 -0.83 -0.05; C(l) 1.24 -3.15 -0.40"}, "notes": ["So that value says nothing of the layer's effect, and isn't given."], "doubts": ["Some of these results are doubtful; see the notes after them."], "notes_on_the_results": {"doubts": ["MoO2*, with the layer, moves an atom of the slab by about 1.71 Å, so it doesn't simply lie on the face as that was cut."]}, "run_times": ["a search for a fragment's layers with the learned potential PET-MAD (82 atoms): 2,179 s on 16 vCPUs (AMD EPYC).", "anneals by molecular dynamics, and relaxations with a learned potential, and not DFT (72 atoms): 104 s on one shared H100.", "relaxations with a learned potential, and not DFT, 2 runs (72 to 75 atoms): 1 s each on one shared H100.", "rev-vdW-DF2 relaxation of a slab in our DFT code, 8 runs (72 to 75 atoms): 50 to 343 s each on 16 vCPUs (AMD EPYC, Intel Xeon).", "rev-vdW-DF2 single point on a slab in our DFT code, with a search for lower electronic states, 3 runs (72 to 75 atoms): 27 to 475 s each on 16 vCPUs (AMD EPYC, Intel Xeon).", "a search for a fragment's poses with the learned potential PET-MAD (67 atoms): 104 s on 16 vCPUs (AMD EPYC).", "a search for a fragment's poses among spectators with the learned potential PET-MAD (75 atoms): 370 s on 16 vCPUs (Intel Xeon).", "r²SCAN+rVV10 single point on a slab in our DFT code, with a search for lower electronic states, 2 runs (72 to 75 atoms): 113 to 173 s each on 16 vCPUs (AMD EPYC).", "optB88-vdW single point on a slab in our DFT code, with a search for lower electronic states, 2 runs (72 to 75 atoms): 35 to 53 s each on 16 vCPUs (AMD EPYC).", "RPBE single point on a slab in our DFT code, with a search for lower electronic states, 2 runs (72 to 75 atoms): 35 to 65 s each on 16 vCPUs (AMD EPYC, Intel Xeon).", "rev-vdW-DF2 force constants of an adsorbate by finite differences in our DFT code (75 atoms): 561 s on 16 vCPUs (Intel Xeon)."]}